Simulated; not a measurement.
{"material": "amorphous SiO₂/largely crystalline HfO₂ with an oxide layer of 75% Ba and 25% Ca", "family": "dipole layers between amorphous silica and largely crystalline hafnia", "design": {"dopant": "Ca", "codopant": "Ba", "share": 75}, "added_cations_1e14_per_cm2": {"Ba": 5.44, "Ca": 1.81}, "method": "Learned potentials made this structure. NEP89 quenched the two films, and PET-MAD relaxed them, and then, with every mass set to 25 u, melted the middle of the stack at 5000 K, held it at 3200 K for 4.5 ps, cooled it to 1400 K in 9 ps and then to 100 K, and relaxed it. r²SCAN at 500 eV (PAW, Γ point, dipole correction) then relaxed it for up to 12 steps, towards 0.12 eV/Å. Atoms tagged 0 stayed where the potentials put them, and those tagged 2 moved as one body. The undoped stacks' and crystalline oxides' values were calculated beforehand in the DFT code, with the same PAW files. A threshold shift is the vacuum step of a blank, which is the same stack with a layer of HfO₂, less this stack's.", "check_against_measurements": "This method missed its check: for six elements, differences between mean shifts were 0.32 V off, where 0.25 was allowed and predicting no change gives 0.44. That supports a large change's direction, and not its size. The other quantities are unchecked. No measured shift was compared for Ba. No measured shift was compared for Ca.", "limits": "There is no silicon channel, gate metal or fixed charge, and the layer was put at the interface by hand. The potentials have no explicit long-range electrostatics. PET-MAD's energies favour large dipoles more than r²SCAN's do, so it probably exaggerates differences between layers. The slab's free faces can set its gap. The melt's height is fixed by an assumed volume for each oxide, which the added thickness mostly repeats.", "note": "This is one small glass. Its step scatters from glass to glass by 0.6 to 1.2 V, depending on the layer, so only the mean of many is a prediction. A state's shares are as the DFT code divides it among the atoms, and another division would give other shares.", "zero_of_the_shifts": "The blank only adds HfO₂ to HfO₂, which should shift nothing, yet its vacuum step lies 0.26 ± 0.05 V from that of the stack with no layer, for an unknown cause. So the zero of these shifts is unsure by about that much, and those from the blank were mostly more negative than the measured ones.", "threshold_shift_of_all_cells_V": {"mean": -1.33, "standard_error": 0.085, "cells": 128, "mean_from_the_stack_with_no_layer": -1.065}, "r2SCAN": {"vacuum_step_hafnia_less_silica_eV": -0.473, "slab_gap_eV": 3.579, "highest_filled_state_shares": {"Si": 0.03, "O": 0.94, "Hf": 0.01, "Ba": 0.01, "Ca": 0.01}, "lowest_empty_state_shares": {"Si": 0.01, "O": 0.48, "Hf": 0.16, "Ba": 0.28, "Ca": 0.06}, "threshold_shift_V": -0.488, "largest_force_left_eV_per_angstrom": 0.079, "dopants": {"Ba": {"effective_coordination_number": 5.39, "oxygen_bond_angstrom": 2.677, "share_of_its_oxygens_on_Si": 0.83, "share_of_its_oxygens_on_Hf": 0.33}, "Ca": {"effective_coordination_number": 4.17, "oxygen_bond_angstrom": 2.317, "share_of_its_oxygens_on_Si": 0.62, "share_of_its_oxygens_on_Hf": 0.5}}, "Si_O_Si_bridges": 38, "oxygens_on_one_Si": 19, "O_O_bonds": 0}, "structure_from_the_learned_potentials": {"cell_angstrom": [10.5, 10.5, 29.0], "elements": "Si O Si O O Si Si O Si O O O O Si O Si O O O O Si O Si O O Si Si Si O O O O Si O O Si O O O Si O O O Si O Si O O O O O O O Si Si O O O O O O O Si Si Si O Si O O Si O O Hf Hf Hf Hf Hf O O O Hf Hf O Hf Hf O O O O O O Hf O O O O O O Hf Hf O Hf O O O O O O Hf O O O Hf O Hf O Hf Hf O O O O O Hf O Hf O O O O O Hf Hf O Hf Hf O O O O O O O O O Ba Ca Ba Ba O O Ba Ca Ba O O O O Ba O", "tags": "1111001010010000000001011110000101010010101000101011001100011111111100112221222221112211211212121111121211121212221211212212121212211221211121221111111111111111", "positions_angstrom": [[7.256, 4.799, 9.005], [1.911, 4.124, 16.218], [0.741, 2.281, 12.634], [7.938, 9.74, 14.118], [0.617, 8.298, 5.686], [5.634, 7.336, 8.367], [5.962, 4.222, 11.439], [6.863, 6.361, 8.817], [7.07, 9.612, 15.496], [8.092, 10.269, 7.763], [0.619, 5.64, 5.822], [4.838, 7.839, 9.676], [3.835, 1.949, 5.196], [0.667, 4.243, 6.652], [4.625, 6.351, 7.541], [8.202, 0.136, 6.168], [4.425, 3.103, 7.438], [7.179, 9.641, 5.356], [0.771, 4.534, 8.251], [8.822, 2.155, 8.397], [4.677, 1.736, 8.276], [6.036, 4.124, 9.811], [8.435, 2.931, 7.03], [2.165, 2.521, 11.796], [7.432, 3.565, 11.963], [3.37, 7.398, 10.265], [3.667, 1.985, 11.295], [1.352, 7.004, 6.282], [7.817, 1.752, 6.045], [5.42, 7.312, 5.195], [9.778, 3.491, 6.33], [2.274, 8.583, 9.711], [3.579, 0.453, 5.839], [10.058, 3.143, 11.855], [2.006, 3.444, 6.219], [2.083, 2.698, 15.395], [9.753, 10.49, 5.688], [1.272, 7.04, 7.916], [5.29, 5.025, 15.641], [5.799, 8.831, 5.761], [0.829, 2.818, 14.244], [2.869, 7.014, 5.734], [4.076, 0.614, 11.98], [7.788, 0.97, 8.811], [6.238, 1.427, 8.6], [0.658, 9.84, 6.184], [8.605, 4.631, 9.92], [2.009, 0.063, 5.629], [0.585, 5.892, 10.567], [0.725, 9.852, 7.793], [7.892, 0.472, 10.332], [0.371, 0.742, 12.832], [3.978, 0.544, 7.417], [3.627, 3.347, 6.042], [0.251, 6.315, 12.179], [10.039, 8.323, 9.571], [5.976, 8.555, 7.354], [4.214, 4.76, 5.443], [7.401, 4.099, 7.553], [5.702, 5.608, 12.093], [5.465, 9.634, 15.234], [3.816, 1.918, 9.667], [6.327, 3.844, 15.999], [1.354, 5.725, 9.186], [8.877, 4.202, 11.491], [3.272, 7.347, 11.826], [0.872, 8.631, 8.871], [0.07, 7.881, 12.421], [4.566, 9.791, 5.278], [4.319, 6.324, 5.938], [1.13, 5.624, 13.31], [2.907, 5.967, 9.539], [6.749, 4.515, 22.274], [9.337, 2.762, 23.372], [4.086, 9.764, 23.365], [2.352, 4.425, 18.288], [9.339, 9.761, 23.37], [8.19, 1.015, 23.798], [5.34, 6.262, 21.789], [2.619, 6.264, 21.985], [1.503, 4.515, 22.276], [5.086, 6.322, 19.642], [1.25, 4.577, 20.092], [10.187, 2.722, 19.734], [9.336, 6.26, 23.371], [5.38, 4.517, 23.748], [9.239, 7.975, 19.921], [9.211, 4.533, 19.889], [0.13, 8.017, 23.738], [3.662, 9.797, 18.048], [6.449, 1.212, 19.944], [1.503, 8.015, 22.268], [1.172, 9.68, 18.11], [8.189, 4.515, 23.8], [1.904, 1.302, 16.275], [0.13, 4.51, 23.746], [6.133, 3.245, 17.677], [1.217, 0.931, 20.117], [2.521, 8.061, 18.536], [2.364, 1.009, 18.408], [3.919, 1.079, 19.859], [6.752, 8.009, 22.27], [3.934, 8.068, 19.989], [2.616, 2.766, 21.988], [8.715, 2.684, 18.212], [3.616, 2.654, 17.965], [6.476, 6.324, 18.164], [0.092, 2.757, 21.79], [5.04, 2.842, 19.515], [7.87, 6.26, 21.978], [6.5, 7.938, 20.146], [5.337, 2.772, 21.789], [6.753, 1.014, 22.27], [2.616, 9.765, 21.977], [10.355, 9.714, 19.679], [5.379, 1.016, 23.737], [7.786, 0.835, 18.385], [5.009, 9.833, 19.696], [8.19, 8.007, 23.798], [6.454, 4.478, 20.052], [7.865, 2.766, 21.983], [2.94, 8.018, 23.795], [9.192, 0.913, 19.937], [4.087, 2.766, 23.375], [1.256, 7.988, 20.136], [1.5, 1.014, 22.271], [7.461, 8.223, 16.321], [2.939, 1.013, 23.796], [9.026, 6.264, 18.039], [0.088, 9.766, 21.784], [5.38, 8.015, 23.741], [7.786, 8.009, 18.447], [7.78, 4.584, 18.385], [2.939, 4.518, 23.805], [4.088, 6.265, 23.374], [10.383, 6.241, 19.65], [5.339, 9.76, 21.782], [9.015, 9.715, 18.096], [1.082, 2.768, 18.334], [3.918, 4.584, 19.642], [0.095, 6.26, 21.791], [6.435, 9.688, 18.344], [0.13, 1.009, 23.744], [7.862, 9.762, 21.988], [1.267, 6.292, 18.095], [2.258, 9.448, 12.678], [4.725, 1.215, 15.951], [8.354, 8.584, 11.324], [6.582, 1.122, 12.785], [3.465, 2.555, 14.635], [7.818, 4.501, 16.268], [10.153, 5.4, 15.486], [5.427, 7.112, 16.285], [3.644, 5.023, 13.52], [3.824, 6.615, 17.898], [9.214, 5.594, 12.287], [4.778, 3.124, 11.824], [6.256, 2.586, 15.022], [10.015, 0.348, 15.398], [7.52, 0.49, 16.35]]}, "structure_after_r2SCAN": {"cell_angstrom": [10.5, 10.5, 29.0], "elements": "Si O Si O O Si Si O Si O O O O Si O Si O O O O Si O Si O O Si Si Si O O O O Si O O Si O O O Si O O O Si O Si O O O O O O O Si Si O O O O O O O Si Si Si O Si O O Si O O Hf Hf Hf Hf Hf O O O Hf Hf O Hf Hf O O O O O O Hf O O O O O O Hf Hf O Hf O O O O O O Hf O O O Hf O Hf O Hf Hf O O O O O Hf O Hf O O O O O Hf Hf O Hf Hf O O O O O O O O O Ba Ca Ba Ba O O Ba Ca Ba O O O O Ba O", "tags": "1111001010010000000001011110000101010010101000101011001100011111111100112221222221112211211212121111121211121212221211212212121212211221211121221111111111111111", "positions_angstrom": [[7.213, 4.795, 8.984], [1.765, 4.016, 15.797], [0.625, 2.187, 12.352], [7.74, 9.534, 13.671], [0.617, 8.298, 5.686], [5.634, 7.336, 8.367], [5.892, 4.194, 11.388], [6.863, 6.361, 8.817], [6.844, 9.47, 15.032], [8.092, 10.269, 7.763], [0.619, 5.64, 5.822], [4.825, 7.854, 9.66], [3.835, 1.949, 5.196], [0.667, 4.243, 6.652], [4.625, 6.351, 7.541], [8.202, 0.136, 6.168], [4.425, 3.103, 7.438], [7.179, 9.641, 5.356], [0.771, 4.534, 8.251], [8.822, 2.155, 8.397], [4.677, 1.736, 8.276], [5.99, 4.105, 9.758], [8.435, 2.931, 7.03], [2.071, 2.528, 11.594], [7.373, 3.563, 11.893], [3.356, 7.419, 10.26], [3.581, 1.958, 11.216], [1.352, 7.004, 6.282], [7.817, 1.752, 6.045], [5.42, 7.312, 5.195], [9.778, 3.491, 6.33], [2.25, 8.583, 9.706], [3.579, 0.453, 5.839], [9.974, 3.086, 11.597], [2.006, 3.444, 6.219], [1.872, 2.567, 15.025], [9.753, 10.49, 5.688], [1.272, 7.04, 7.916], [4.968, 4.856, 15.359], [5.799, 8.831, 5.761], [0.599, 2.736, 13.934], [2.869, 7.014, 5.734], [3.967, 0.565, 11.863], [7.788, 0.97, 8.811], [6.238, 1.427, 8.6], [0.658, 9.84, 6.184], [8.567, 4.662, 9.865], [2.009, 0.063, 5.629], [0.544, 5.917, 10.53], [0.725, 9.852, 7.793], [7.889, 0.443, 10.308], [0.316, 0.636, 12.493], [3.978, 0.544, 7.417], [3.627, 3.347, 6.042], [0.166, 6.357, 12.111], [9.996, 8.28, 9.503], [5.976, 8.555, 7.354], [4.214, 4.76, 5.443], [7.401, 4.099, 7.553], [5.615, 5.584, 12.021], [5.238, 9.477, 14.775], [3.767, 1.906, 9.604], [6.064, 3.711, 15.612], [1.34, 5.745, 9.167], [8.814, 4.186, 11.406], [3.275, 7.375, 11.82], [0.849, 8.636, 8.87], [-0.055, 7.913, 12.352], [4.566, 9.791, 5.278], [4.319, 6.324, 5.938], [1.061, 5.709, 13.244], [2.889, 5.976, 9.553], [6.473, 4.454, 21.773], [9.061, 2.701, 22.872], [3.81, 9.703, 22.864], [2.126, 4.355, 17.827], [9.063, 9.701, 22.869], [7.914, 0.954, 23.297], [5.064, 6.202, 21.289], [2.342, 6.203, 21.484], [1.227, 4.454, 21.776], [4.82, 6.261, 19.148], [0.995, 4.517, 19.605], [9.935, 2.647, 19.238], [9.06, 6.2, 22.871], [5.104, 4.457, 23.248], [8.973, 7.915, 19.436], [8.963, 4.464, 19.413], [-0.146, 7.956, 23.238], [3.416, 9.733, 17.556], [6.194, 1.129, 19.462], [1.227, 7.954, 21.768], [0.908, 9.598, 17.6], [7.912, 4.454, 23.3], [1.653, 1.165, 15.865], [-0.147, 4.449, 23.246], [5.925, 3.057, 17.254], [0.936, 0.859, 19.623], [2.27, 7.996, 18.044], [2.123, 0.93, 17.955], [3.656, 0.987, 19.41], [6.476, 7.949, 21.77], [3.657, 7.998, 19.504], [2.34, 2.706, 21.488], [8.5, 2.625, 17.708], [3.382, 2.56, 17.515], [6.228, 6.254, 17.699], [-0.185, 2.696, 21.29], [4.783, 2.748, 19.063], [7.594, 6.2, 21.478], [6.216, 7.904, 19.641], [5.061, 2.712, 21.288], [6.477, 0.954, 21.77], [2.34, 9.704, 21.476], [10.087, 9.647, 19.179], [5.103, 0.955, 23.237], [7.526, 0.795, 17.885], [4.762, 9.753, 19.2], [7.914, 7.947, 23.297], [6.196, 4.408, 19.572], [7.589, 2.706, 21.483], [2.663, 7.958, 23.295], [8.915, 0.843, 19.433], [3.81, 2.705, 22.874], [0.989, 7.922, 19.629], [1.224, 0.954, 21.77], [7.24, 8.105, 15.869], [2.663, 0.952, 23.295], [8.768, 6.193, 17.575], [-0.188, 9.705, 21.284], [5.104, 7.954, 23.241], [7.53, 7.944, 17.974], [7.527, 4.512, 17.944], [2.663, 4.457, 23.305], [3.812, 6.204, 22.874], [10.135, 6.177, 19.159], [5.063, 9.7, 21.281], [8.757, 9.658, 17.596], [0.844, 2.702, 17.857], [3.682, 4.52, 19.155], [-0.181, 6.199, 21.291], [6.18, 9.642, 17.83], [-0.146, 0.949, 23.244], [7.586, 9.701, 21.488], [1.018, 6.209, 17.594], [2.248, 9.429, 12.732], [4.534, 1.065, 15.549], [8.21, 8.47, 11.194], [6.512, 1.043, 12.485], [3.23, 2.364, 14.24], [7.525, 4.42, 15.84], [9.917, 5.208, 15.174], [5.221, 6.978, 15.784], [3.433, 4.902, 13.288], [3.585, 6.571, 17.396], [9.173, 5.544, 12.247], [4.717, 3.078, 11.725], [6.004, 2.485, 14.61], [9.85, 0.024, 15.018], [7.294, 0.377, 15.823]]}, "run_times": ["melt and quench of 2 cells with the learned potential PET-MAD, 64 runs (160 atoms): 2,040 to 4,809 s each on 4 vCPUs (AMD EPYC, Intel Xeon).", "r²SCAN relaxation, 128 runs (160 atoms): 93 to 1,182 s each on 16 vCPUs (AMD EPYC, Intel Xeon).", "HSE06 single point, 4 runs (160 atoms): 399 to 710 s each on 16 vCPUs (AMD EPYC, Intel Xeon)."]}